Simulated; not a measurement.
{"formula": "Mg3Ni8Sn", "space_group": "R3m", "property": "electric field gradients and quadrupole couplings", "method": {"name": "r²SCAN", "program": "our DFT code", "known_error": "In our tests on 74 crystals, 83 quadrupole couplings of various elements lay typically 10% from the measured ones, and within 25% four times in five, though small ones can be far off."}, "notes": ["The gradients are for atoms at rest. Vzz is the tensor's principal value of largest size. A coupling is the size of eQVzz/h, for the isotope's tabulated quadrupole moment Q (Stone, IAEA, INDC(NDS)-0833, 2021). A site's number counts its element's sites in the structure's order.", "Spin–orbit coupling is left out, which can move the gradients at and beside Sn. In our tests it moved some heavy elements' by next to nothing, and Bi's in Bi₂Se₃ by over half.", "The gradient at Ni1, Ni2, Ni3 and Ni4 is less sure than the known error says. In our repeats of gradients over 0.3 × 10²¹ V/m² that passed our other checks, our DFT code's and VASP's sizes differed by over a quarter at 17 of 48 sites of Ni and 12 of 44 of Ir, against 4% of all others."], "caution": "Some of these results are doubtful; see the notes after them.", "structure": {"cell": {"a": 4.791, "c": 23.507}, "sites": [["Mg", "3a", 0, 0, 0], ["Mg", "3a", 0, 0, 0.1238], ["Mg", "3a", 0, 0, 0.4959], ["Ni", "3a", 0, 0, 0.3107], ["Ni", "3a", 0, 0, 0.8102], ["Ni", "9b", 0.1661, 0.8339, 0.8936], ["Ni", "9b", 0.1673, 0.8327, 0.3939], ["Sn", "3a", 0, 0, 0.6217]], "relaxed_in": "r²SCAN", "starting_structure": "a calculated one from the Alexandria database"}, "values": {"sites": {"Mg1": {"Vzz_1e21_V_per_m2": -0.04}, "Mg2": {"Vzz_1e21_V_per_m2": -0.16, "asymmetry": 0.0, "Vzz_axis": "along c (towards a neighbouring Mg)", "isotope": "25Mg", "quadrupole_coupling_size_MHz": 0.765, "highest_NQR_line_MHz": 0.229}, "Mg3": {"Vzz_1e21_V_per_m2": 0.04, "asymmetry": 0.0, "Vzz_axis": "along c (towards a neighbouring Sn)", "isotope": "25Mg", "quadrupole_coupling_size_MHz": 0.198, "highest_NQR_line_MHz": 0.059}, "Ni1": {"Vzz_1e21_V_per_m2": -3.73, "asymmetry": 0.0, "isotope": "61Ni", "quadrupole_coupling_size_MHz": 14.6, "highest_NQR_line_MHz": 7.31}, "Ni2": {"Vzz_1e21_V_per_m2": -2.96, "asymmetry": 0.0, "isotope": "61Ni", "quadrupole_coupling_size_MHz": 11.6, "highest_NQR_line_MHz": 5.8}, "Ni3": {"Vzz_1e21_V_per_m2": -3.97, "asymmetry": 0.11, "isotope": "61Ni", "quadrupole_coupling_size_MHz": 15.6, "highest_NQR_line_MHz": 7.79}, "Ni4": {"Vzz_1e21_V_per_m2": -3.11, "asymmetry": 0.07, "isotope": "61Ni", "quadrupole_coupling_size_MHz": 12.2, "highest_NQR_line_MHz": 6.09}, "Sn": {"Vzz_1e21_V_per_m2": 1.6, "asymmetry": 0.0}}}, "ground_state": {"method": "r²SCAN", "program": "our DFT code", "energy_above_hull_meV_per_atom": 39, "magnetic_order": "none"}, "notes_on_the_results": {"notes": ["At Ni1, Ni2, Ni3, Ni4 and Sn, a coarser mesh of k-points may change the gradient by up to a quarter, or by 0.04 × 10²¹ V/m² where it is small.", "At Mg1 the asymmetry comes out as 0.00, with Vzz along c (towards a neighbouring Mg), and 25Mg's coupling and highest NQR line as 0.176 and 0.053 MHz. Only Vzz is given as a value, and it shows only that the gradient is near zero, since in a metal so small a one may be mostly the k-mesh's noise."]}, "run_times": {"this_property": ["Our DFT code, r²SCAN single point with electric field gradients (12 atoms, 1,323 k-points): 34 s on 16 vCPUs (Intel Xeon).", "Our DFT code, r²SCAN single point with electric field gradients (12 atoms, 784 k-points): 40 s on 4 vCPUs (AMD EPYC).", "Together these used 12 vCPU-minutes."]}}